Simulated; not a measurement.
{"series": "Ti(CH3CH(CH3)O)*, on the clean faces of conductors", "what_changes": "the face", "about": "These values are gathered from the members' own records, and the series may have further members that aren't given here. A pair of members is compared in the methods that have both. The methods disagree on it if two put it in opposite orders, each by more than any stated margin, and it's otherwise too close to tell if one is within that margin. Signs are counted likewise. A percentage is null where the mean size is within the margin. Agreement between methods doesn't show that they're right.", "quantities": [{"quantity": "the energy of Ti(solid) + 3 CH4(g) + H2O(g) → Ti(CH3CH(CH3)O)* + 3.5 H2(g), in eV", "methods_and_checks": ["Plane-wave PAW DFT. rev-vdW-DF2 made the structures and vibrations, from starts that learned potentials proposed, and r²SCAN+rVV10, optB88-vdW and RPBE are single points on those structures. optB88-vdW is close kin to rev-vdW-DF2, so their agreement shows little, and RPBE has no dispersion, so it binds large fragments too weakly. A star marks what is adsorbed. Each fragment is alone in its cell on a clean face, where a film that grows is crowded and rough. Energies are electronic, with no zero-point energy unless they say so. Against 9 binding energies of H, O and small molecules on Ru, Rh and Ir, derived from measurements, the mean absolute error was 0.33 eV (29% of the mean size) in rev-vdW-DF2, 0.49 (43%) in r²SCAN+rVV10, 0.33 (29%) in optB88-vdW and 0.29 (25%) in RPBE. In rev-vdW-DF2, all of them were too strong. RPBE's error is mostly that of NH₃ and two alkanes, which it binds too weakly or not at all. In rev-vdW-DF2, 7 differences between them of over 0.2 eV (0.61 on average) were 25% off, and 100% had the right sign. So rev-vdW-DF2 missed our pass mark (0.2 eV and 25%, with differences under 50% off and 85% right in sign). Trends between faces are barely tested. No measured case had a halogen, a precursor or a large ligand, or was on Mo or a compound. In all 26 whole reactions that were checked against tabulated enthalpies (of metal halides, carbonyls and RuO₄), all four methods put the way from the gaseous precursor to the film too far uphill, by a mean 1.6 to 1.9 eV a molecule (47% to 57% of the mean size). Their spread doesn't show this error, and how it's shared among the steps is unknown."], "members": [{"member": "Al₃Ti(110)", "rev-vdW-DF2": 0.72, "r²SCAN+rVV10": 0.63, "optB88-vdW": 0.6, "RPBE": 1.45}, {"member": "C49-TiSi₂(021)", "rev-vdW-DF2": -0.48, "r²SCAN+rVV10": -0.43, "optB88-vdW": -0.58, "RPBE": 0.46}, {"member": "C54-TiSi₂(111)", "rev-vdW-DF2": -0.19, "r²SCAN+rVV10": -0.06, "optB88-vdW": -0.31, "RPBE": 0.71}, {"member": "C54-TiSi₂(131)", "rev-vdW-DF2": -0.17, "r²SCAN+rVV10": -0.08, "optB88-vdW": -0.31, "RPBE": 1.06}, {"member": "TiN(100)", "rev-vdW-DF2": 1.77, "r²SCAN+rVV10": 1.77, "optB88-vdW": 1.52, "RPBE": 3.19}, {"member": "Ti₅Si₃(0001)", "note": "It has no spin in r²SCAN+rVV10, which would make the slab a stronger magnet. Its energy includes rev-vdW-DF2's change with spin less the clean slab's, of -0.05 eV. It had the program's warning on its electronic state: unconfirmed state.", "rev-vdW-DF2": -0.23, "r²SCAN+rVV10": -0.11, "optB88-vdW": -0.31, "RPBE": 1.04}, {"member": "γ-TiAl(110)", "note": "It has a moment, but r²SCAN+rVV10 would make the whole slab a magnet. So that method ran without spin, and its energy includes rev-vdW-DF2's change with spin, of -0.02 eV.", "rev-vdW-DF2": 0.56, "r²SCAN+rVV10": 0.7, "optB88-vdW": 0.41, "RPBE": 1.56}], "agreement": {"margin": 0.05, "all methods but RPBE": {"on_each_member's_sign": {"agree": 7, "disagree": 0}, "on_each_pair's_order": {"agree": 17, "disagree": 1, "too_close_to_tell": 3}}, "all methods": {"on_each_member's_sign": {"agree": 3, "disagree": 4}, "on_each_pair's_order": {"agree": 17, "disagree": 1, "too_close_to_tell": 3}}, "r²SCAN+rVV10 against rev-vdW-DF2": {"on_each_member's_sign": {"agree": 7, "disagree": 0}, "on_each_pair's_order": {"agree": 17, "disagree": 1, "too_close_to_tell": 3}, "mean_difference": 0.0629, "mean_absolute_difference_as_percent_of_the_mean_size": 15.0, "mean_absolute_difference_in_changes_between_members_as_percent_of_their_mean_size": 10.9}, "optB88-vdW against rev-vdW-DF2": {"on_each_member's_sign": {"agree": 7, "disagree": 0}, "on_each_pair's_order": {"agree": 18, "disagree": 0, "too_close_to_tell": 3}, "mean_difference": -0.137, "mean_absolute_difference_as_percent_of_the_mean_size": 23.3, "mean_absolute_difference_in_changes_between_members_as_percent_of_their_mean_size": 6.7}, "RPBE against rev-vdW-DF2": {"on_each_member's_sign": {"agree": 3, "disagree": 4}, "on_each_pair's_order": {"agree": 17, "disagree": 1, "too_close_to_tell": 3}, "mean_difference": 1.07, "mean_absolute_difference_as_percent_of_the_mean_size": 181.8, "mean_absolute_difference_in_changes_between_members_as_percent_of_their_mean_size": 33.0}}}]}